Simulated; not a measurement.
{"title": "Diffusion of Al through hexagonal VN, by V vacancies", "series": ["Al in conducting nitrides, on a metal's site", "Guests in hexagonal VN, on the V site"], "method": "Plane-wave PAW DFT in our DFT code, in a neutral periodic cell of the ideal crystal, of fixed size, at 0 K, with no zero-point energy or spin–orbit coupling. The learned potential PET-OMat-S 1.0 proposed starting structures, and gives none of the values. r²SCAN relaxed them with quicker settings: a 2×2×2 k-mesh, a smearing of 0.2 eV, coarser grids, larger cores for a host's late metals, and plane waves that fade out around 390 eV. r²SCAN's energies are single points at those structures, on a 6×6×6 mesh (interpolated from a coarser one) with that cutoff at 510 eV and a search for lower electronic and magnetic states, and are extrapolated from a smearing of 0.1 eV to none. PBEsol, RPBE and optB86b-vdW gave single points on the coarse mesh, with spin only where r²SCAN has moments and with those structures stretched to each one's own lattice, and take r²SCAN's correction for the mesh. HSE06 did likewise at r²SCAN's lattice, for r²SCAN's lowest form and highest saddle alone, though a hybrid on so coarse a mesh is unreliable in a conductor.", "search": "The potential found 6 forms and tried 29 paths between them. r²SCAN then made 7 relaxations, screened the saddles that could matter by single points, and made 7 climbing-image elastic bands, from bent starts. No saddle's vibrations were calculated. The search allows one vacancy, within 4.8 Å of the guest, and at most one host atom on a wrong site, so it leaves out clusters of vacancies. This is diffusion through the perfect lattice, while in a real film grain boundaries are often much faster.", "definitions": "The migration barrier is the highest saddle of the lowest path found on which the guest can travel without end, over the defect's lowest form. The pair has to travel as a whole, so the vacancy must also get round the guest, or leave it and come back. A binding energy is positive where the two attract. The activation energies are the highest saddle over the lone guest on its site, with and without the cost of making the vacancy, and hold at low temperature while few guests are paired. But where a vacancy costs less than the binding energy, most guests on these sites are paired in equilibrium, so the one with equilibrium vacancies counts from the pair, and equals the migration barrier. Clusters aren't allowed for. A guest that prefers another sort of site has to pay that difference too. A removed host atom goes to a reservoir at either of two limits. Each is where the host meets that pure element (body-centred cubic V; N₂ gas) or, if that comes first, where the other element's vacancies cost nothing. Each method has its own limits, which are named as in r²SCAN. These are outer bounds, which ignore antisites, the host's other compounds and any that the guest would form. A relaxation volume is by how much the defect would swell the crystal at a fixed shape (which the bulk modulus also assumes), and directions are on the conventional cell's three axes.", "known_errors": "Against measurements, the main method's activation energies with equilibrium vacancies, taken at a pure element's chemical potential or midway between the two and not at these records' narrower limits, were 51% off on average (2.25 eV, and at worst 101% too high, for Mo in MoSi₂) for 10 cases in TiC, ZrC, NbC, NiAl, MoSi₂, TiSi₂, CoSi₂ and TiN, and 9 were too high. That misses our mark for the values. The other functionals erred alike. The cell's size and the search's limits explain a part. The rest, which wasn't tested, is probably that real samples are off stoichiometry, and diffuse by clusters of defects or along boundaries. So diffusion in a real film may be many decades faster. The barrier wasn't checked apart from the other terms. In tests, a final mesh 1.6 times as dense moved 9 barriers by 0.01 eV on average (0.4% of their size, and 0.03 eV at most), and 21 vacancies' formation energies by 0.03 eV on average (1.4% of their size, and 0.13 eV at most). Cells of twice the size moved 14 barriers by 0.09 eV on average (3.0% of their size, and 0.39 eV at most), and 12 vacancies' formation energies by 0.07 eV on average (2.3% of their size, and 0.29 eV at most). VASP in our DFT code's place moved 7 barriers by 0.01 eV on average (0.3% of their size, and 0.02 eV at most), and 4 vacancies' formation energies by 0.01 eV on average (0.3% of their size, and 0.02 eV at most). The search can miss a lower path or form. Of 53 routes that a test searched again, twice as hard and with other potentials, 4 ended with a saddle or a resting form over 0.1 eV lower, and 2 with one that much higher, by up to 23% of the barrier. Binding energies are less sure in proportion. The denser mesh moved 7 of them by 0.03 eV on average (9% of their size, and 0.06 eV at most), and the larger cells moved 10 by 0.04 eV (10%, and 0.14 eV at most).", "doubts": ["Some of these results are doubtful; see the notes after them."], "host": {"name": "hexagonal VN", "structure": "WC type", "space_group": "P-6m2 (187)", "r²SCAN lattice constants, Å": [2.728, 2.728, 2.633], "r²SCAN bulk modulus, GPa": 359, "supercell": "128 sites, at least 10.53 Å from their images", "formation energy, eV per atom": {"r²SCAN": -1.35, "PBEsol": -1.38, "RPBE": -0.97, "optB86b-vdW": -1.37}, "r²SCAN mean Bader charges, e": {"V": 1.49, "N": -1.49}, "r²SCAN chemical potentials, in eV from the pure elements'": {"V-rich": {"V": 0.0, "N": -2.71}, "N-rich": {"V": -2.71, "N": 0.0}}}, "values": {"migration barrier, eV": {"r²SCAN": 2.54, "PBEsol": 2.74, "RPBE": 2.48, "optB86b-vdW": 2.63, "HSE06": 2.2}, "vacancy's formation energy, eV": {"against pure V": {"r²SCAN": 4.66, "PBEsol": 4.79, "RPBE": 4.03, "optB86b-vdW": 4.69}, "V-rich": {"r²SCAN": 4.66, "PBEsol": 4.79, "RPBE": 4.03, "optB86b-vdW": 4.69}, "N-rich": {"r²SCAN": 1.95, "PBEsol": 2.03, "RPBE": 2.08, "optB86b-vdW": 1.96}}, "activation energy with equilibrium vacancies, eV": {"V-rich": {"r²SCAN": 6.58, "PBEsol": 7.01, "RPBE": 6.0, "optB86b-vdW": 6.79}, "N-rich": {"r²SCAN": 3.87, "PBEsol": 4.25, "RPBE": 4.05, "optB86b-vdW": 4.06}}, "binding energy of the lowest pair, eV": {"r²SCAN": 0.61, "PBEsol": 0.52, "RPBE": 0.51, "optB86b-vdW": 0.53}, "activation energy at a fixed concentration of vacancies, eV": {"r²SCAN": 1.92, "PBEsol": 2.22, "RPBE": 1.97, "optB86b-vdW": 2.1}, "r²SCAN binding energy of a pair 4.72 Å apart, partly with the quicker settings, eV": 0.1, "the path's highest hop that moves the guest": {"in which": "the guest moves 2.68 Å", "its top over the lowest pair, eV": {"r²SCAN": 1.19, "PBEsol": 1.35, "RPBE": 1.23, "optB86b-vdW": 1.27}}, "directions": "That barrier is for travel within the (0 0 1) plane or any equivalent. A vacancy that goes further than 4.8 Å from the guest wasn't tried, and might open more directions at that barrier.", "migration barrier in all three dimensions (an upper bound), eV": {"r²SCAN": 3.11, "PBEsol": 3.2, "RPBE": 2.92, "optB86b-vdW": 3.08}, "agreement": "r²SCAN, PBEsol, RPBE and optB86b-vdW put the migration barrier from 2.48 to 2.74 eV, a spread of 10% of r²SCAN's value."}, "rates": {"about": "Each is log₁₀ of a rate in s⁻¹, as ν exp(−E/kT) with that functional's energy. ν is 5.9 THz, the frequency in a sine-shaped well of the limiting hop's r²SCAN height, length and mass. That leaves out the entropy and the number of equivalent hops, which can add two or more decades, and an error of 0.1 eV is 0.75 decades at 400 °C.", "one pair's passages over the highest saddle": {"100 °C": {"r²SCAN": -21.5, "PBEsol": -24.2, "RPBE": -20.7, "optB86b-vdW": -22.7}, "400 °C": {"r²SCAN": -6.2, "PBEsol": -7.7, "RPBE": -5.8, "optB86b-vdW": -6.9}, "800 °C": {"r²SCAN": 0.9, "PBEsol": -0.1, "RPBE": 1.1, "optB86b-vdW": 0.4}}}, "the lowest form, in r²SCAN": {"form": "The guest is on a site of V, 0.06 Å from its centre. Empty site: V (2.7 Å from the guest).", "guest's nearest atoms' distances, Å": {"N": [2.02, 2.02, 2.07, 2.07, 2.09, 2.09], "V": [2.62]}, "guest's Bader charge, e": 2.49, "guest's Bader volume, Å³": 3.5, "guest's moment, μB": 0.02, "relaxation volume, Å³": -1.2, "atoms around the guest (x y z from it, Å)": "N 1.26 -0.78 1.37; N 1.26 -0.78 -1.37; N -1.40 -0.73 1.34; N -1.40 -0.73 -1.34; N -0.01 1.63 -1.31; N -0.01 1.63 1.31; V 1.32 -2.27 0.00; V -0.03 0.05 2.63; V -0.03 0.05 -2.63; V -1.40 -2.33 0.00; V -2.77 0.05 0.00; V -1.40 2.43 0.00; V 1.37 2.45 0.00; N -0.03 -3.10 1.31; N -0.03 -3.10 -1.31; N -2.75 1.63 1.31; N -2.75 1.63 -1.31; N 2.69 1.72 1.36; N 2.69 1.72 -1.36"}, "the highest saddle, in r²SCAN": {"on a hop in which": "an atom of V moves 2.66 Å", "that atom's nearest atoms' distances, Å": {"N": [1.85, 1.85, 2.15, 2.16, 2.39, 2.39], "V": [2.24]}, "guest's nearest atoms' distances, Å": {"N": [2.03, 2.03, 2.06, 2.06, 2.09, 2.09], "V": [2.64, 2.64]}, "guest's Bader charge, e": 2.49, "guest's Bader volume, Å³": 3.5, "guest's moment, μB": 0.01, "relaxation volume, Å³": 1.5, "atoms around the guest (x y z from it, Å)": "N 1.27 -0.79 1.38; N 1.27 -0.79 -1.38; N -1.38 -0.75 -1.34; N -1.38 -0.75 1.34; N -0.03 1.63 -1.31; N -0.03 1.63 1.31; V -0.03 0.04 -2.63; V -0.03 0.04 2.64; V 1.33 -2.30 0.00; V -1.38 -2.35 0.00; V -2.73 0.04 0.00; V -1.41 2.42 0.00; V 1.34 2.46 0.00; N -0.02 -3.11 1.30; N -0.02 -3.11 -1.30; N 2.62 1.66 -1.39; N 2.62 1.66 1.39; N -2.74 1.62 -1.31; N -2.74 1.62 1.31"}, "path": {"about": "Energies here are r²SCAN's with the quicker settings, over form A, which is the lowest with the final ones. These hops can be repeated without end, and each round advances the guest by 2.36 Å along [1 -1 0] on average.", "forms": {"A": {"energy, eV": 0.0, "form": "The guest is on a site of V, 0.06 Å from its centre. Empty site: V (2.7 Å from the guest)."}, "B": {"energy, eV": 0.52, "form": "The guest is on a site of V, 0.0 Å from its centre. Empty site: V (4.7 Å from the guest)."}}, "hops": [{"from": "A", "to": "B", "in which": "an atom of V moves 2.66 Å", "top, eV": 2.58}, {"from": "B", "to": "A", "in which": "an atom of V moves 2.66 Å", "top, eV": 2.58}, {"from": "A", "to": "A", "in which": "an atom of V moves 2.68 Å", "top, eV": 2.22}, {"from": "A", "to": "A", "in which": "the guest moves 2.68 Å", "top, eV": 1.27}]}, "notes_on_the_results": {"doubts": ["The final run for another saddle fell 0.11 eV into another electronic or magnetic state, and the atoms weren't relaxed again."]}, "run_times": ["r²SCAN relaxation of the perfect supercell, in our DFT code (128 atoms): 50 s on 16 vCPUs (AMD EPYC).", "r²SCAN single points at the full cutoff, on the fine mesh with a search for lower electronic states, and on the coarse mesh, in our DFT code, 7 runs (127 to 128 atoms): 379 to 4,673 s each on 32 vCPUs (AMD EPYC, Intel Xeon).", "single points in PBEsol, RPBE, optB86b-vdW, in our DFT code, 4 runs (127 to 128 atoms): 97 to 13,297 s each on 8 vCPUs (AMD EPYC, Intel Xeon).", "relaxations of a reference crystal or molecule in each functional, in our DFT code, 8 runs (1 to 2 atoms): 6 to 26 s each on 8 vCPUs (AMD EPYC, Intel Xeon).", "a search for forms and paths with the learned potential PET-OMat-S 1.0, which only proposes structures (127 atoms): 265 s on 8 vCPUs (Intel Xeon).", "a stretch of the search for the lowest path, which is many r²SCAN relaxations and elastic bands, in our DFT code, 2 runs (127 atoms): 1,569 to 2,894 s each on 16 vCPUs (AMD EPYC, Intel Xeon).", "single points in HSE06, in our DFT code (127 atoms): 432 s on one H100.", "a search for single sites' forms with the learned potential PET-OMat-S 1.0, which only proposes structures, 2 runs (127 to 128 atoms): 53 to 734 s each on 4 vCPUs (AMD EPYC).", "r²SCAN relaxations of one site, in our DFT code, 2 runs (127 to 128 atoms): 66 to 68 s each on 8 vCPUs (AMD EPYC)."]}